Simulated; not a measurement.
{"formula": "Lu3SCl7", "space_group": "P3m1", "property": "relaxed structure and formation energy", "method": {"name": "r²SCAN+rVV10", "program": "dft", "known_error": "On layered crystals in our tests, it missed measured formation enthalpies by 0.08 eV per atom and volumes by 1.9% on average. Its competing phases and elements may have used any of our builds. Put on one zero, their energies agreed within 0.13 meV per atom in nine of ten, but about one magnetic run in fifty ended in another state."}, "notes": ["A learned potential took the relaxation's first steps, and DFT finished it. No distortion of lower symmetry was looked for, except any that an order of spins or orbitals brings, so the crystal may be unstable against one.", "The hull is built from a list of measured and predicted phases of these elements, in the same method. Most of those were relaxed by a learned potential and then loosely by DFT, which in a few left the potential's cell as it was.", "A label such as Cl1 counts that element's sites, in the structure's order.", "Our list of phases has no other structure of this formula, so none was compared.", "The gap of a halide in r²SCAN+rVV10 is typically 25 to 35% too narrow, by our tests."], "structure": {"cell": {"a": 7.649, "c": 5.896}, "sites": [["Lu", "3d", 0.1609, 0.8391, 0], ["S", "1a", 0, 0, 0.2411], ["Cl", "1b", "1/3", "2/3", 0.7459], ["Cl", "3d", 0.4927, 0.5073, 0.2304], ["Cl", "3d", 0.8379, 0.1621, 0.751]], "relaxed_in": "r²SCAN+rVV10", "before_relaxation": {"source": "a calculated one, made by putting other elements into a structure from the Materials Project or the Crystallography Open Database and relaxing it with the learned potential PET-OMat", "space_group": "P3m1", "cell": {"a": 7.767, "c": 6.54}, "sites": [["Lu", "3d", 0.1603, 0.8397, 0], ["S", "1a", 0, 0, 0.2164], ["Cl", "1b", "1/3", "2/3", 0.7708], ["Cl", "3d", 0.4905, 0.5095, 0.204], ["Cl", "3d", 0.8413, 0.1587, 0.7749]]}}, "values": {"formation_energy_eV_per_atom": -2.545, "energy_above_hull_meV_per_atom": 36, "cohesive_energy_eV_per_atom": 4.91, "band_gap_eV": 4.12, "gap_is_direct": true, "least_direct_gap_eV": 4.12, "density_g_per_cm3": 4.48, "volume_Å3_per_atom": 27.16, "magnetic_order": "none", "dimensions_of_bonding": 2, "is_polar": true, "nearest_neighbours_Å": {"Lu–S": 2.56, "Lu–Cl": 2.59}, "neighbours": {"Lu": "1 S at 2.56 Å and 5 Cl (4 at 2.59 and 1 at 2.73 Å) [LuSCl₅ octahedron, angles 84 to 96°]", "S": "3 Lu at 2.56 Å", "Cl1": "3 Lu at 2.73 Å", "Cl2": "2 Lu at 2.59 Å (100° apart)", "Cl3": "2 Lu at 2.59 Å (91° apart)"}, "shortest_distances_of_other_pairs_Å": {"Lu–Lu": 3.69}, "lowest_mixture_of_other_formulas": [{"formula": "LuCl3", "space_group": "R-3", "share_of_atoms": 0.727, "formation_energy_eV_per_atom": -2.621, "structure_is_by_analogy": true}, {"formula": "LuSCl", "space_group": "Pmmn", "share_of_atoms": 0.273, "formation_energy_eV_per_atom": -2.473, "structure_is_from": "Alexandria"}], "energy_above_that_mixture_meV_per_atom": 36}, "notes_on_the_results": {"notes": ["Through its 1 S and 5 Cl, Lu shares edges with 4 Lu.", "The strongest bonds, judged by their lengths, form layers, and the shortest contact between those is S–Cl at 3.69 Å.", "The formation energy is relative to hcp Lu (ferromagnetic in r²SCAN+rVV10, unlike the real metal; the moments lower that metal by about 25 meV per Lu atom), orthorhombic S₈ and Cl₂ molecules.", "No moments survive from a start with parallel spins.", "The band gap is direct, at Γ. The valence bands are as high at a point near k = (0.11, 0.11, 0), to within 0.01 eV. Here k is in the reciprocal axes of the conventional cell."]}, "run_times": {"relaxation_and_ground_state": ["r²SCAN+rVV10 single point (11 atoms, 36 k-points, spin-polarised): 13 s on 4 vCPUs (AMD EPYC).", "r²SCAN+rVV10 relaxation, 2 runs (11 atoms, 36 k-points): 9 s (2 steps) and 16 s (7 steps) on 4 vCPUs (AMD EPYC).", "r²SCAN+rVV10 relaxation (11 atoms, 175 k-points, 2 steps): 8 s on 16 vCPUs (Intel Xeon).", "r²SCAN+rVV10 single point with band energies (11 atoms, 36 k-points, bands at 55 k-points): 8 s on 16 vCPUs (Intel Xeon).", "r²SCAN+rVV10 single point with band energies (11 atoms, 36 k-points, bands at 18 k-points): 11 s on 4 vCPUs (AMD EPYC).", "Together these used 7.5 vCPU-minutes."]}}